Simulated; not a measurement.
{"formula": "Tl3BiSc2S6", "space_group": "C2/m", "property": "Bader charges", "method": {"name": "r²SCAN, with Bader's analysis of the density", "program": "our DFT code", "known_error": "In our tests on over 100 crystals, our DFT code's and VASP's mean charges of an element differed by 0.01 e in the median, and by about 0.3 e at most, in perchlorates, where our DFT code's match a calculation with all the electrons."}, "notes": ["A Bader charge is not an oxidation state: in a salt it's usually smaller, and in an alloy it also counts how the atoms share the space.", "Our own script averages the atoms' charges, and gives any maximum of the density on a bond between two like atoms of a non-metal or metalloid to those atoms.", "The values leave out spin–orbit coupling.", "The remaining notes are on the crystal's structure and ground state.", "Without spin–orbit coupling, the gap in r²SCAN of a compound of Pb, Bi or Po can be far wider than the real one, as it is in PbTe and Bi₂Te₃.", "With spin–orbit coupling a gap in r²SCAN is usually too narrow, so it needn't be nearer the real one than the gap without."], "values": {"mean_charges_e": {"Tl": 0.62, "Bi": 1.38, "Sc": 1.88, "S": -1.17}, "mean_basin_volumes_Å3": {"Tl": 28.9, "Bi": 21.4, "Sc": 10.4, "S": 27.8}}, "structure": {"cell": {"a": 6.778, "b": 11.721, "c": 7.775, "beta": 106.82}, "sites": [["Tl", "2a", 0, 0, 0], ["Tl", "4g", 0, 0.3376, 0], ["Bi", "2d", 0, 0.5, 0.5], ["Sc", "4h", 0, 0.1667, 0.5], ["S", "4i", 0.2092, 0, 0.6915], ["S", "8j", 0.2423, 0.3226, 0.6954]], "relaxed_in": "r²SCAN", "starting_structure": "a calculated one from the Alexandria database"}, "ground_state": {"method": "r²SCAN", "program": "our DFT code", "energy_above_hull_meV_per_atom": 6, "magnetic_order": "none"}, "run_times": {"this_property": ["Our DFT code, r²SCAN single point with Bader charges (12 atoms, 180 k-points): 14 s on 16 vCPUs (Intel Xeon)."]}}